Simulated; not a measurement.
{"series": "Knocking Cl, kicked with any ligands of its own, off bare Cu(111), along the normal, after a modification (added Cl)", "what_changes": "the coverage, and with it the site", "about": "These values are gathered from the members' own records, and the series may have further members that aren't given here. A pair of members is compared in the methods that have both. The methods disagree on it if two put it in opposite orders, each by more than any stated margin, and it's otherwise too close to tell if one is within that margin. Signs are counted likewise. A percentage is null where the mean size is within the margin. Agreement between methods doesn't show that they're right.", "quantities": [{"quantity": "the least kick that takes it off, in eV", "methods_and_checks": ["Molecular dynamics in r²SCAN in VASP, on few k-points, with each threshold found to within 3%. Where surfaces are compared, each has one site, chosen for its few bonds to the host, and beside a foreign atom if any is. It needn't be the easiest site. A group's atoms all get the same velocity, and the threshold for a recoil of just one of them could be quite different. A sample was searched again in other functionals. Three thresholds in r²SCAN were checked against electron-beam damage. A threshold's largest part is the energy to free an atom, which was checked by 24 elements' cohesive energies, without zero-point or spin–orbit terms. In r²SCAN those are a mean of 0.36 eV (6%) off, and the differences between elements 0.51 eV (25%), of which 94% have the right sign. The three thresholds meet the marks that were set beforehand, but those differences miss theirs, of 20%, so a comparison between elemental solids is rough."], "members": [{"member": "1 in the cell, or 1.5 per nm²: Cl from atom 60, with 3 bonds to Cu", "r²SCAN": 3.57}, {"member": "3 in the cell, or 4.6 per nm²: Cl from atom 60, with 3 bonds to Cu", "r²SCAN": 3.6}, {"member": "4 in the cell, or 6.1 per nm²: Cl from atom 60, with 3 bonds to Cu", "r²SCAN": 3.65}, {"member": "6 in the cell, or 9.1 per nm²: Cl from atom 60, with 3 bonds to Cu", "note": "Its own record lists doubts.", "r²SCAN": 2.88}, {"member": "9 in the cell, or 13.7 per nm²: Cl from atom 66, with 2 bonds to Cu", "r²SCAN": 6.76}, {"member": "12 in the cell, or 18.2 per nm²: Cl from atom 70, with 2 bonds to Cu", "note": "Its own record lists doubts.", "r²SCAN": 4.26}]}, {"quantity": "the frozen removal energy, in eV", "methods_and_checks": ["In VASP, on few k-points. The energy to take the kicked atoms far away with every atom frozen, theirs and the slab's, as single points on the r²SCAN structure. The slab and the free atoms are each neutral, and each the lowest that a few starting spins led to. The other methods start from r²SCAN's electronic states, and only rVV10 has long-range dispersion. Nothing relaxes, so it's more than a desorption energy. It can't be measured."], "members": [{"member": "1 in the cell, or 1.5 per nm²: Cl from atom 60, with 3 bonds to Cu", "r²SCAN": 3.47, "r²SCAN+rVV10": 3.64, "PBEsol": 3.7, "RPBE": 2.9}, {"member": "3 in the cell, or 4.6 per nm²: Cl from atom 60, with 3 bonds to Cu", "r²SCAN": 3.46, "r²SCAN+rVV10": 3.64, "PBEsol": 3.67, "RPBE": 2.86}, {"member": "4 in the cell, or 6.1 per nm²: Cl from atom 60, with 3 bonds to Cu", "r²SCAN": 3.48, "r²SCAN+rVV10": 3.68, "PBEsol": 3.69, "RPBE": 2.88}, {"member": "6 in the cell, or 9.1 per nm²: Cl from atom 60, with 3 bonds to Cu", "note": "Its own record lists doubts.", "r²SCAN": 2.66, "r²SCAN+rVV10": 2.89, "PBEsol": 2.96, "RPBE": 1.97}, {"member": "9 in the cell, or 13.7 per nm²: Cl from atom 66, with 2 bonds to Cu", "r²SCAN": 4.75, "r²SCAN+rVV10": 4.88, "PBEsol": 5.01, "RPBE": 4.17}, {"member": "12 in the cell, or 18.2 per nm²: Cl from atom 70, with 2 bonds to Cu", "note": "Its own record lists doubts.", "r²SCAN": 3.82, "r²SCAN+rVV10": 3.96, "PBEsol": 4.08, "RPBE": 3.27}], "agreement": {"margin": 0.1, "all methods": {"on_each_member's_sign": {"agree": 6, "disagree": 0}, "on_each_pair's_order": {"agree": 12, "disagree": 0, "too_close_to_tell": 3}}, "r²SCAN+rVV10 against r²SCAN": {"on_each_member's_sign": {"agree": 6, "disagree": 0}, "on_each_pair's_order": {"agree": 12, "disagree": 0, "too_close_to_tell": 3}, "mean_difference": 0.175, "mean_absolute_difference_as_percent_of_the_mean_size": 4.9, "mean_absolute_difference_in_changes_between_members_as_percent_of_their_mean_size": 6.0}, "PBEsol against r²SCAN": {"on_each_member's_sign": {"agree": 6, "disagree": 0}, "on_each_pair's_order": {"agree": 12, "disagree": 0, "too_close_to_tell": 3}, "mean_difference": 0.245, "mean_absolute_difference_as_percent_of_the_mean_size": 6.8, "mean_absolute_difference_in_changes_between_members_as_percent_of_their_mean_size": 5.5}, "RPBE against r²SCAN": {"on_each_member's_sign": {"agree": 6, "disagree": 0}, "on_each_pair's_order": {"agree": 12, "disagree": 0, "too_close_to_tell": 3}, "mean_difference": -0.598, "mean_absolute_difference_as_percent_of_the_mean_size": 16.6, "mean_absolute_difference_in_changes_between_members_as_percent_of_their_mean_size": 7.0}}}]}